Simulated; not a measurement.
{"formula": "HfZr2Cu3Al3", "space_group": "Amm2", "property": "relaxed structure and formation energy", "method": {"name": "r²SCAN", "program": "dft", "known_error": "On alloys and other crystals with few anions or none in our tests, it missed measured formation enthalpies by 0.05 eV per atom and volumes by 1.5% on average. Its competing phases and elements may have used any of our builds. Put on one zero, their energies agreed within 0.13 meV per atom in nine of ten, but about one magnetic run in fifty ended in another state."}, "notes": ["A learned potential took the relaxation's first steps, and DFT finished it. No distortion of lower symmetry was looked for, except any that an order of spins or orbitals brings, so the crystal may be unstable against one.", "The values with spin–orbit coupling rest on a further run, with no atom moved. All the others leave it out.", "The hull is built from a list of measured and predicted phases of these elements, in the same method. Most of those were relaxed by a learned potential and then loosely by DFT, which in a few left the potential's cell as it was.", "In our tests the cohesive energies of 22 transition metals missed by 0.4 eV per atom on average, and a compound carries its elements' errors in proportion.", "The states at the Fermi level are averaged over about 0.1 eV.", "A label such as Cu1 counts that element's sites, in the structure's order.", "The formation energy is relative to hcp Hf, ω-Zr (lower in r²SCAN than its usual form), fcc Cu and fcc Al.", "Our list of phases has no other structure of this formula, so none was compared."], "structure": {"cell": {"a": 3.962, "b": 11.292, "c": 6.58}, "sites": [["Hf", "2a", 0, 0, 0], ["Zr", "4d", 0, 0.2087, 0.3736], ["Cu", "2a", 0, 0, 0.5872], ["Cu", "4e", 0.5, 0.1646, 0.0812], ["Al", "2b", 0.5, 0, 0.3374], ["Al", "4e", 0.5, 0.1236, 0.7051]], "relaxed_in": "r²SCAN", "before_relaxation": {"source": "a calculated one from the Open Quantum Materials Database", "space_group": "Amm2", "cell": {"a": 3.971, "b": 11.316, "c": 6.605}, "sites": [["Hf", "2a", 0, 0, 0], ["Zr", "4d", 0, 0.2082, 0.3741], ["Cu", "2a", 0, 0, 0.5886], ["Cu", "4e", 0.5, 0.1641, 0.0814], ["Al", "2b", 0.5, 0, 0.3377], ["Al", "4e", 0.5, 0.1242, 0.7056]]}}, "values": {"formation_energy_eV_per_atom": -0.465, "energy_above_hull_meV_per_atom": 0, "cohesive_energy_eV_per_atom": 4.93, "band_gap_eV": 0.0, "states_at_fermi_level_per_eV_per_atom": 0.31, "unenhanced_sommerfeld_coefficient_mJ_per_K2_per_mol_of_atoms": 0.74, "density_g_per_cm3": 7.14, "volume_Å3_per_atom": 16.35, "magnetic_order": "none", "formation_energy_with_spin_orbit_eV_per_atom": -0.465, "band_gap_with_spin_orbit_eV": 0.0, "states_at_fermi_level_with_spin_orbit_per_eV_per_atom": 0.31, "dimensions_of_bonding": 3, "is_polar": true, "nearest_neighbours_Å": {"Cu–Al": 2.51, "Hf–Cu": 2.72, "Zr–Cu": 2.74}, "neighbours": {"Hf": "5 Cu (1 at 2.72 and 4 at 2.77 Å), 6 Al (2 at 2.98 and 4 at 3.10 Å) and 4 Zr (2 at 3.39 and 2 at 3.41 Å)", "Zr": "5 Cu (1 at 2.74, 2 at 2.80 and 2 at 2.81 Å), 6 Al (2 at 2.96, 2 at 3.09 and 2 at 3.10 Å), 2 Hf at 3.39 and 3.41 Å and 2 Zr at 3.42 Å", "Cu1": "6 Al (4 at 2.54 and 2 at 2.57 Å), 1 Hf at 2.72 Å and 2 Zr at 2.74 Å", "Cu2": "3 Al (1 at 2.51, 1 at 2.52 and 1 at 2.53 Å), 2 Hf at 2.77 Å and 4 Zr (2 at 2.80 and 2 at 2.81 Å)", "Al1": "4 Cu (2 at 2.51 and 2 at 2.57 Å), 2 Al at 2.79 Å, 2 Hf at 2.98 Å and 4 Zr at 3.09 Å", "Al2": "4 Cu (1 at 2.52, 1 at 2.53 and 2 at 2.54 Å), 2 Al at 2.79 Å, 4 Zr (2 at 2.96 and 2 at 3.10 Å) and 2 Hf at 3.10 Å"}, "shortest_distances_of_other_pairs_Å": {"Cu–Cu": 3.72, "Hf–Hf": 3.96}, "lowest_mixture_of_other_formulas": [{"formula": "ZrCuAl", "space_group": "P-62m", "share_of_atoms": 0.667, "formation_energy_eV_per_atom": -0.475, "structure_is_from": "Alexandria"}, {"formula": "HfCuAl", "space_group": "P-62m", "share_of_atoms": 0.333, "formation_energy_eV_per_atom": -0.441, "structure_is_from": "Alexandria"}], "energy_above_that_mixture_meV_per_atom": -1}, "notes_on_the_results": {"notes": ["No lower state came from starting with parallel or opposed spins."]}, "run_times": {"relaxation_and_ground_state": ["The learned potential PET-MAD, first guess at the structure, which DFT may not use (9 atoms): 15 s on 4 vCPUs (Intel Xeon).", "r²SCAN single point, 7 runs (9 atoms): from 13 s (256 k-points, light settings) to 31 s (648 k-points) on 4 vCPUs (AMD EPYC), summing to 2.2 min.", "r²SCAN single point, 5 runs (spin-polarised, light settings): from 12 s (9 atoms, 224 k-points) to 22 s (18 atoms, 112 k-points) on 16 vCPUs (AMD EPYC), summing to 94 s.", "r²SCAN relaxation (9 atoms, 288 k-points, 5 steps): 15 s on 16 vCPUs (AMD EPYC).", "r²SCAN single point with band energies (9 atoms, 300 k-points, bands at 247 k-points): 17 s on 16 vCPUs (AMD EPYC).", "r²SCAN single point with density of states (9 atoms, 150 k-points, 1,200-point k-mesh for the density of states): 13 s on 16 vCPUs (AMD EPYC).", "r²SCAN+SOC single point with density of states (9 atoms, 150 k-points, 1,200-point k-mesh for the density of states): 35 s on 16 vCPUs (AMD EPYC).", "Together these used 56 vCPU-minutes."]}}